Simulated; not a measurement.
{"formula": "Ba5In4Po4S7", "space_group": "Imm2", "property": "Bader charges", "method": {"name": "r²SCAN+rVV10, with Bader's analysis of the density", "program": "our DFT code", "known_error": "In our tests on over 100 crystals, our DFT code's and VASP's mean charges of an element differed by 0.01 e in the median, and by about 0.3 e at most, in perchlorates, where our DFT code's match a calculation with all the electrons."}, "notes": ["Sites are numbered by element in the order of the structure's list, and are given only where an element's atoms differ by 0.05 e or more.", "A Bader charge is not an oxidation state: in a salt it's usually smaller, and in an alloy it also counts how the atoms share the space.", "Our own script averages the atoms' charges, and gives any maximum of the density on a bond between two like atoms of a non-metal or metalloid to those atoms.", "The values leave out spin–orbit coupling.", "The remaining notes are on the crystal's structure and ground state.", "Nearly all the compounds of Po from which the hull is built are copies of like elements' compounds, so a missing competing phase is likelier than usual.", "The ground state's two gaps alone don't show whether spin–orbit coupling has inverted the bands.", "Without spin–orbit coupling, the gap in r²SCAN+rVV10 of a compound of Pb, Bi or Po can be far wider than the real one, as it is in PbTe and Bi₂Te₃.", "With spin–orbit coupling a gap in r²SCAN+rVV10 is usually too narrow, unless the bands are inverted, so it needn't be nearer the real one than the gap without."], "structure": {"cell": {"a": 4.434, "b": 39.554, "c": 7.395}, "sites": [["Ba", "2a", 0, 0, 0], ["Ba", "4d", 0, 0.1128, 0.1624], ["Ba", "4d", 0, 0.1829, 0.6589], ["In", "4d", 0, 0.3034, 0.6371], ["In", "4d", 0, 0.4467, 0.0089], ["Po", "4d", 0, 0.089, 0.6638], ["Po", "4d", 0, 0.2408, 0.0616], ["S", "2b", 0, 0.5, 0.1844], ["S", "4d", 0, 0.3423, 0.8924], ["S", "4d", 0, 0.3488, 0.407], ["S", "4d", 0, 0.4479, 0.6755]], "relaxed_in": "r²SCAN+rVV10", "starting_structure": "a guess, made by putting other elements into another crystal's structure, with its cell estimated from like compounds, by learned potentials and a fit to DFT's volumes"}, "values": {"mean_charges_e": {"Ba": 1.48, "In": 0.97, "Po": -0.71, "S": -1.21}, "charges_of_unlike_sites_e": {"Ba1": 1.54, "Ba2": 1.49, "Ba3": 1.45, "Po1": -0.66, "Po2": -0.75, "S1": -1.11, "S2": -1.21, "S3": -1.23, "S4": -1.23}, "mean_basin_volumes_Å3": {"Ba": 27.9, "In": 21.9, "Po": 46.6, "S": 33.3}}, "ground_state": {"method": "r²SCAN+rVV10", "program": "our DFT code", "energy_above_hull_meV_per_atom": 13, "magnetic_order": "none"}, "run_times": {"this_property": ["Our DFT code, r²SCAN+rVV10 single point with Bader charges (20 atoms, 80 k-points): 50 s on 16 vCPUs (Intel Xeon)."]}}